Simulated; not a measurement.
{"material": "amorphous Ge₃₂Sn₁₁Se₂₉Te₂₈", "nominal_atomic_percent": {"Ge": 32.0, "Se": 29.0, "Sn": 11.0, "Te": 28.0}, "how_its_cells_were_made": "A learned potential (a NEP) cooled 6 melts of about 100 atoms (starting temperature 1200 K) at 0.7 to 2.1 K/ps, under 0.3 GPa, and another, PET-MAD, annealed them. VASP, in r²SCAN+rVV10 without spin, then relaxed each glass's atoms and volume at 0 K. The melts were cooled under a load, which was chosen to bring six trial glasses near their measured densities. So fast a quench leaves more disorder than a real glass has, and the composition may really crystallise or unmix.", "cells": 6, "density": {"method": "The volume that VASP's r²SCAN+rVV10 gave after the learned potential's quench.", "known_error": "It was about 4% under the measured density in 32 chalcogenide glasses and films.", "g_per_cm3": 5.25}, "thermal_conductivity": {"method": "Calculated by the harmonic theory of Allen and Feldman, in r²SCAN+rVV10 without spin, by our plane-wave PAW DFT code. That relaxed each cell's atoms again at its volume, to 0.003 eV/Å, and found its force constants by perturbation theory, at 300 eV and Γ. They were interpolated to 4×4×4 wavevectors, with the long-ranged forces of the Born charges. Those forces are left out in cells 1, 3, 4, 5 and 6, where the filled and empty levels at that k-point, which may be a defect's, lie within 0.5 eV, and the levels there are smeared by 0.05 eV. A mode's diffusivity sums its couplings to the others by the heat flux, and we gave that sum's delta function a Gaussian's standard deviation of 0.33 to 0.34 meV, which is four spacings of the lower half of the modes. The modes have Bose–Einstein statistics, and the structure is frozen at every temperature. Anharmonicity, the long free paths of sound waves, any electrons' heat and a film's interfaces are left out.", "known_error": "It usually reads low, and it failed its check on changes. For about 35 chalcogenide glasses and films at room temperature, it gave a median of about 0.75 of the measured value, and 0.6 to 1.15 for eight in ten. Most bulk selenides read about 0.7, as did Ge₂Sb₂Te₅, the best-measured film, while one laboratory's films and two Te-rich glasses mostly read high. It followed the changes among bulk Ge–Ga–Se glasses, but among like tellurides it did worse than assuming none. Other temperatures are unchecked, and many such glasses soften or crystallise below 600 K.", "numerical_tests": "In tests on about ten chalcogenide cells, another k-point moved the value at 300 K by up to 4%, and the recommended 500 eV by about 1% at most. Leaving out the Born charges' forces lowered it by 2 to 6%. VASP's force constants, with our own sum, gave 7% more in one cell. Twice the atoms moved GeSe₂'s by −1 ± 3%.", "cautions": ["Some of these results are doubtful; see the notes after them."], "at_300_k_w_per_m_k": 0.16, "its_standard_error_over_the_cells": 0.005, "by_cell_at_300_k_w_per_m_k": {"1": 0.167, "2": 0.146, "3": 0.158, "4": 0.156, "5": 0.178, "6": 0.157}, "thermal_diffusivity_at_300_k_mm2_per_s": 0.121, "by_temperature_w_per_m_k": {"100 K": 0.148, "150 K": 0.155, "200 K": 0.158, "250 K": 0.16, "300 K": 0.16, "400 K": 0.161, "500 K": 0.162, "600 K": 0.162}, "notes_on_the_results": {"cautions": ["In cell 5, some interpolated modes away from Γ are imaginary, and are left out.", "Cell 3: It had an imaginary mode of 9.8 cm⁻¹ at Γ, and was pushed along that and relaxed again.", "Cell 3: It had an imaginary mode of 4.3 cm⁻¹ at Γ, and was pushed along that and relaxed again."]}}, "minimum_thermal_conductivity": {"method": "Cahill and Pohl's formula, for comparison, with the speeds of sound from Voigt's averages of VASP's r²SCAN+rVV10 elastic constants. For those a learned potential proposed how the ions follow a strain.", "known_error": "It reads high. For about 35 chalcogenides, the value at 300 K was a median 1.3 times the measured one, and 1.1 to 2.1 for eight in ten. Such cells' Young's moduli average about 14% under the measured ones, so the speeds are probably a little low.", "longitudinal_and_transverse_speeds_km_per_s": [2.53, 1.41], "at_300_k_w_per_m_k": 0.3, "at_high_temperature_w_per_m_k": 0.31}, "thermodynamics": {"method": "Our harmonic sums over the same r²SCAN+rVV10 modes of our DFT code, at constant volume.", "known_error": "They weren't checked against measurements. They leave out anharmonicity, expansion, the glass transition and the configurational entropy.", "heat_capacity_j_per_g_k": {"100 K": 0.2, "150 K": 0.229, "200 K": 0.242, "250 K": 0.249, "300 K": 0.253, "400 K": 0.257, "500 K": 0.259, "600 K": 0.26}, "vibrational_entropy_at_300_k_j_per_k_and_mole_of_atoms": 44.3, "zero_point_energy_mev_per_atom": 22.5}, "vibrations": {"method": "Our sums over the same harmonic r²SCAN+rVV10 modes and Allen–Feldman diffusivities of our DFT code, with the cells pooled. A participation ratio is 1 where all atoms share a mode's energy equally.", "known_error": "They weren't checked against measurements. In four cells of various glasses, VASP's wavenumbers agreed within about 5 cm⁻¹ (root mean square). So small a cell describes the lowest band poorly, and overstates a localised mode's participation ratio.", "columns": ["per cent of the modes", "their mean diffusivity in mm²/s", "per cent of the conductivity at 300 K", "their mean participation ratio at Γ", "per cent of the infrared intensity at Γ, by the Born charges of cell 2"], "by_wavenumber_per_cm": {"0 to 20": [2.0, 0.568, 9.8, 0.3, 0.5], "20 to 40": [9.3, 0.3, 23.9, 0.44, 2.1], "40 to 60": [12.8, 0.214, 23.6, 0.47, 5.1], "60 to 80": [13.6, 0.158, 18.4, 0.47, 6.3], "80 to 100": [11.2, 0.113, 10.7, 0.41, 7.2], "100 to 120": [8.3, 0.071, 4.9, 0.3, 10.0], "120 to 140": [6.9, 0.048, 2.7, 0.21, 7.1], "140 to 160": [6.8, 0.039, 2.2, 0.18, 10.7], "160 to 180": [6.0, 0.029, 1.4, 0.15, 12.4], "180 to 200": [4.9, 0.019, 0.8, 0.11, 6.0], "200 to 220": [4.8, 0.016, 0.6, 0.09, 7.3], "220 to 240": [4.6, 0.014, 0.5, 0.08, 8.7], "240 to 260": [3.9, 0.011, 0.3, 0.07, 8.1], "260 to 280": [3.0, 0.008, 0.2, 0.06, 4.9], "280 to 300": [1.9, 0.003, 0.0, 0.04, 3.5]}}, "notes_on_the_results": {"remarks": ["1 of the 6 melts showed Bragg peaks at first, and ended amorphous only when cooled again, faster."]}, "run_times": ["r²SCAN+rVV10 relaxation, perturbation theory and Allen–Feldman sums in our DFT code, 5 runs (100 atoms): 878 to 3,298 s each on 16 vCPUs (AMD EPYC).", "r²SCAN+rVV10 relaxation, perturbation theory with a field and Allen–Feldman sums in our DFT code (100 atoms): 1,089 s on 16 vCPUs (AMD EPYC)."]}